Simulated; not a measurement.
{"formula": "Ge7Si9", "space_group": "Pm", "property": "point defect", "of": {"defect": "B on Ge's site", "site": ["Ge", "1b", 0.3837, 0.5, 0.9964]}, "method": {"name": "r²SCAN supercell at one k-point, searched from several starting structures in PBEsol, corrected for its size, and set against HSE06's band edges", "program": "VASP 6.6.1, with our DFT code for the band edges and the permittivity, and pydefect 0.10.1 for the correction", "known_error": "Twenty-four acceptors' levels were 0.26 eV from measured ones on average, and mostly too deep; formation energies were 0.5 eV off for Schottky and Frenkel pairs, nearly all in halides, and a like calculation of neutral oxygen vacancies was 0.8 eV off."}, "notes": ["Only the nearest neighbours are listed, so longer bonds may be left out."], "values": {"host_band_gap_eV": 0.99, "stable_charges": [0, -1], "transition_levels": [{"charges": "0/-1", "above_valence_band_eV": 0.02, "below_conduction_band_eV": 0.97, "kind": "shallow acceptor"}], "formation_energy_with_fermi_level_at_valence_band_top_eV": {"0": 1.1, "-1": 1.12}, "formation_energy_with_fermi_level_in_mid_gap_eV": 0.63, "growth_for_these_energies": {"favours_the_defect": "most", "chemical_potentials_from_elements_at_0_K_eV": {"B": -0.06, "Ge": 0.0}, "in_equilibrium_with": ["the phases into which the crystal would decompose, in its place", "elemental Ge", "elemental Si", "solid SiB₃ from the Materials Project"]}}, "structure": {"cell": {"a": 11.069, "b": 3.915, "c": 15.656, "beta": 90}, "sites": [["Ge", "1a", 0, 0, 0], ["Ge", "1a", 0.0033, 0, 0.4967], ["Ge", "1a", 0.0076, 0, 0.2487], ["Ge", "1a", 0.1261, 0, 0.6267], ["Ge", "1a", 0.1308, 0, 0.8733], ["Ge", "1a", 0.4998, 0, 0.4986], ["Ge", "1a", 0.6266, 0, 0.6267], ["Ge", "1a", 0.6306, 0, 0.3724], ["Ge", "1b", 0.253, 0.5, 0.1226], ["Ge", "1b", 0.2568, 0.5, 0.6262], ["Ge", "1b", 0.3813, 0.5, 0.2502], ["Ge", "1b", 0.3837, 0.5, 0.9964], ["Ge", "1b", 0.7574, 0.5, 0.625], ["Ge", "1b", 0.8768, 0.5, 0.2483], ["Si", "1a", 0.1286, 0, 0.1228], ["Si", "1a", 0.1329, 0, 0.3737], ["Si", "1a", 0.5038, 0, 0.7532], ["Si", "1a", 0.5066, 0, 0.2467], ["Si", "1a", 0.5094, 0, 0.9981], ["Si", "1a", 0.6292, 0, 0.123], ["Si", "1a", 0.6314, 0, 0.8745], ["Si", "1a", 1.0005, 0, 0.7511], ["Si", "1b", 0.2536, 0.5, 0.3751], ["Si", "1b", 0.2565, 0.5, 0.8725], ["Si", "1b", 0.3753, 0.5, 0.4983], ["Si", "1b", 0.3824, 0.5, 0.7516], ["Si", "1b", 0.751, 0.5, 0.1225], ["Si", "1b", 0.7534, 0.5, 0.874], ["Si", "1b", 0.7551, 0.5, 0.3749], ["Si", "1b", 0.8739, 0.5, 0.9989], ["Si", "1b", 0.8781, 0.5, 0.4972], ["Si", "1b", 0.8799, 0.5, 0.7521]], "relaxed_in": "r²SCAN", "starting_structure": "a calculated one from the Open Quantum Materials Database"}, "ground_state": {"method": "r²SCAN", "program": "our DFT code", "energy_above_hull_meV_per_atom": 9, "magnetic_order": "none"}, "notes_on_the_results": {"notes": ["Charges from +1 to −1 were calculated, in a supercell of 96 atoms whose images lie 11.1 Å apart. There, at one mean-value k-point, away from Γ, VASP relaxed nine defect structures with PBEsol, and then, with r²SCAN, the best at each charge that the defect held. A relaxation stops, often at its first step in the second functional, once it is predicted to gain under 4 meV more in the first or 8 meV in the second, and that gain is counted. One that runs out of steps may have up to 50 meV left. The size correction (after Kumagai and Oba) uses a static permittivity of 13.1. Of three sites it is on the one that is lowest at a charge of −1, by 0.04 and 0.15 eV in PBEsol. Its other charges were started only there, and on another site its levels may differ. Of the 14 sites that Ge has, only three were calculated.", "Aligned by the mean electrostatic potential, HSE06's valence-band top lies 0.20 eV below r²SCAN's, and its conduction-band bottom 0.13 eV above r²SCAN's, whose gap is 0.66 eV with the supercell's settings. Unless it is said below, a deep level stays put while those edges move, so its depth changes by that edge's shift.", "The level (0/−1) is shallow: no deeper state of its hole was found by a search that began in PBEsol, and a hydrogen-like model with a calculated band mass of 0.25 free-electron masses binds it by roughly 0.02 eV.", "At a charge of −1, it has 3 Si at 2.08 Å and 1 Ge at 2.16 Å, where Ge had 3 Si at 2.40 Å and 1 Ge at 2.45 Å.", "These energies put the crystal 9 meV per atom above its competing phases of other formulas, which is within the functional's error, so it is taken as level with them, which narrows the chemical potentials' range or fixes them.", "The remaining notes are on the crystal's structure and ground state.", "At its size, the gap in r²SCAN is typically 20 to 40% too narrow, by our tests, and can be under half the real one."]}, "run_times": {"this_property": ["Our DFT code, r²SCAN single point (32 atoms, 12 k-points): 28 s on 4 vCPUs (Intel Xeon).", "Our DFT code, HSE06 single point with band energies (32 atoms, 18 k-points, bands at 5 k-points): 6.2 min on 32 vCPUs (Intel Xeon).", "Our DFT code, r²SCAN single point with band energies (32 atoms, 36 k-points, bands at 4 k-points): 14 s on 16 vCPUs (Intel Xeon).", "Our DFT code, r²SCAN DFPT Γ-point phonons, permittivity and Born charges with their ground state (32 atoms, 36 k-points, 144-point k-mesh for the field's response in a reduced basis): 2.4 h on 16 vCPUs (Intel Xeon).", "Our DFT code, r²SCAN DFPT permittivity and Born charges with their ground state (32 atoms, 162 k-points, 384-point k-mesh for the density and further k-points of its own for the field's response): 10 min on 32 vCPUs (Intel Xeon).", "pydefect, finite-size charge corrections, 8 runs: 2 to 3 s each on 4 vCPUs (AMD EPYC), summing to 17 s.", "Its runs, timed or not, include those on the perfect crystal, and any on an element, but not those behind its hull of competing phases."]}}